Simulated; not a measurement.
{"formula": "NaCd2ScCl8", "space_group": "P2/m", "property": "relaxed structure and formation energy", "method": {"name": "r²SCAN+rVV10", "program": "dft"}, "notes": ["A learned potential took the relaxation's first steps, and DFT finished it. No distortion of lower symmetry was looked for, except any that an order of spins or orbitals brings, so the crystal may be unstable against one.", "The hull is built from a list of measured and predicted phases of these elements, in the same method. Most of those were relaxed by a learned potential and then loosely by DFT, which in a few left the potential's cell as it was.", "In our tests the cohesive energies of 22 transition metals missed by 0.4 eV per atom on average, and a compound carries its elements' errors in proportion.", "A label such as Cl1 counts that element's sites, in the structure's order.", "The formation energy is relative to bcc Na, hcp Cd, hcp Sc (ferromagnetic in r²SCAN+rVV10, unlike the real metal; the moments lower that metal by about 40 meV per Sc atom) and Cl₂ molecules.", "Our list of phases has no other structure of this formula, so none was compared.", "The gap of a halide in r²SCAN+rVV10 is typically 25 to 35% too narrow, by our tests."], "values": {"formation_energy_eV_per_atom": -1.884, "energy_above_hull_meV_per_atom": 26, "cohesive_energy_eV_per_atom": 3.43, "band_gap_eV": 3.76, "gap_is_direct": false, "least_direct_gap_eV": 3.89, "density_g_per_cm3": 3.31, "volume_Å3_per_atom": 24.13, "magnetic_order": "none", "dimensions_of_bonding": 3, "is_polar": false, "nearest_neighbours_Å": {"Sc–Cl": 2.47, "Cd–Cl": 2.56, "Na–Cl": 2.66}, "neighbours": {"Na": "6 Cl (2 at 2.66 and 4 at 2.74 Å) [NaCl₆ octahedron, angles 78 to 102°]", "Cd": "6 Cl (2 at 2.56, 2 at 2.66 and 2 at 2.68 Å) [CdCl₆ octahedron, angles 83 to 96°]", "Sc": "6 Cl (4 at 2.47 and 2 at 2.56 Å) [ScCl₆ octahedron]", "Cl1": "2 Cd at 2.56 Å and 1 Na at 2.66 Å", "Cl2": "1 Sc at 2.56 Å and 2 Cd at 2.68 Å", "Cl3": "1 Sc at 2.47 Å, 1 Cd at 2.66 Å and 1 Na at 2.74 Å"}, "shortest_distances_of_other_pairs_Å": {"Cd–Cd": 3.83, "Na–Sc": 3.91}, "lowest_mixture_of_other_formulas": [{"formula": "NaCdScCl6", "space_group": "P-31c", "share_of_atoms": 0.75, "formation_energy_eV_per_atom": -2.071, "structure_is_from": "Alexandria"}, {"formula": "CdCl2", "space_group": "R-3m", "share_of_atoms": 0.25, "formation_energy_eV_per_atom": -1.429, "structure_is_from": "the Materials Project"}], "energy_above_that_mixture_meV_per_atom": 26}, "structure": {"cell": {"a": 5.911, "b": 7.814, "c": 6.267, "beta": 90.03}, "sites": [["Na", "1a", 0, 0, 0], ["Cd", "2l", 0.5, 0.245, 0.5], ["Sc", "1b", 0, 0.5, 0], ["Cl", "2m", 0.2629, 0, 0.3453], ["Cl", "2n", 0.2535, 0.5, 0.3319], ["Cl", "4o", 0.2366, 0.2727, 0.8419]], "relaxed_in": "r²SCAN+rVV10", "before_relaxation": {"source": "a calculated one from the Alexandria database", "space_group": "P2/m", "cell": {"a": 6.117, "b": 7.982, "c": 6.339, "beta": 90.01}, "sites": [["Na", "1a", 0, 0, 0], ["Cd", "2l", 0.5, 0.2454, 0.5], ["Sc", "1b", 0, 0.5, 0], ["Cl", "2m", 0.281, 0, 0.3343], ["Cl", "2n", 0.2709, 0.5, 0.3166], ["Cl", "4o", 0.2177, 0.2757, 0.8287]]}}, "notes_on_the_results": {"notes": ["Through its 6 Cl, Na shares edges with 2 Sc, and corners with 8 Cd. Through its 6 Cl, Cd shares edges with 2 Cd, and corners with 4 Na and 4 Sc. Through its 6 Cl, Sc shares edges with 2 Na, and corners with 8 Cd.", "No moments survive from a start with parallel spins.", "The band gap is indirect, from the zone-boundary point k = (0, 0.5, 0) to the zone-boundary point k = (0.5, 0, −0.5). The least direct gap lies at Γ. Here k is in the reciprocal axes of the conventional cell."], "on_the_method": {"known_error": "On compounds with a large volume per atom in our tests, it missed measured formation enthalpies by 0.06 eV per atom and volumes by 1.7% on average. Its competing phases and elements may have used any of our builds. Put on one zero, their energies agreed within 0.13 meV per atom in nine of ten, but about one magnetic run in fifty ended in another state."}}, "run_times": {"relaxation_and_ground_state": ["The learned potential PET-MAD, first guess at the structure, which DFT may not use (12 atoms): 8 s on 4 vCPUs (AMD EPYC).", "r²SCAN+rVV10 single point (12 atoms, 36 k-points, spin-polarised): 29 s on 4 vCPUs (Intel Xeon).", "r²SCAN+rVV10 single point (12 atoms, 144 k-points): 7 s on 16 vCPUs (Intel Xeon).", "r²SCAN+rVV10 relaxation (12 atoms, 36 k-points, 6 steps): 5 s on 16 vCPUs (AMD EPYC).", "r²SCAN+rVV10 single point with band energies (12 atoms, 36 k-points, bands at 99 k-points): 10 s on 16 vCPUs (Intel Xeon).", "r²SCAN+rVV10 single point with band energies (12 atoms, 36 k-points, bands at 24 k-points): 13 s on 4 vCPUs (Intel Xeon).", "Together these used 9.2 vCPU-minutes."]}}